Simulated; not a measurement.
{"formula": "C13H8ClNO3", "space_group": "P-1", "property": "electric field gradients and quadrupole couplings", "method": {"name": "r²SCAN+rVV10", "program": "dft", "known_error": "In our tests on 74 crystals, 83 quadrupole couplings of various elements lay typically 10% from the measured ones, and within 25% four times in five, though small ones can be far off."}, "notes": ["The gradients are for atoms at rest. Vzz is the tensor's principal value of largest size. A coupling is the size of eQVzz/h, for the isotope's tabulated quadrupole moment Q (Stone, IAEA, INDC(NDS)-0833, 2021). A site's number counts its element's sites in the structure's order.", "Our tests had no ²H, and no ¹⁴N in a molecule. Where water or a CH₃, NH₃ or NH₄ group turns, a measured coupling is an average, and can be far smaller.", "The remaining notes are on the crystal's structure and ground state.", "In a crystal of molecules, the gap in r²SCAN+rVV10 was typically 35 to 45% narrower than by G₀W₀ in our tests."], "caution": "Some of these results are doubtful; see the notes after them.", "structure": {"cell": {"a": 7.062, "b": 8.644, "c": 10.053, "alpha": 78.62, "beta": 84.11, "gamma": 63.49}, "sites": [["C", "2i", 0.2168, 0.2757, 0.466], ["C", "2i", 0.2017, 0.9895, 0.7488], ["C", "2i", 0.2296, 0.3532, 0.3322], ["C", "2i", 0.2074, 0.8412, 0.8352], ["C", "2i", 0.2369, 0.1053, 0.4901], ["C", "2i", 0.2296, 0.9853, 0.6101], ["C", "2i", 0.2598, 0.266, 0.2245], ["C", "2i", 0.2394, 0.6889, 0.7871], ["C", "2i", 0.2731, 0.0134, 0.3815], ["C", "2i", 0.2628, 0.8323, 0.5644], ["C", "2i", 0.281, 0.095, 0.2488], ["C", "2i", 0.2454, 0.5325, 0.886], ["C", "2i", 0.2685, 0.6835, 0.6484], ["H", "2i", 0.1335, 0.5746, 0.9697], ["H", "2i", 0.1789, 0.1038, 0.7894], ["H", "2i", 0.1915, 0.3468, 0.5487], ["H", "2i", 0.2084, 0.4464, 0.8383], ["H", "2i", 0.1885, 0.8416, 0.9436], ["H", "2i", 0.2689, 0.3272, 0.1211], ["H", "2i", 0.2967, 0.5674, 0.6084], ["H", "2i", 0.4037, 0.4532, 0.9283], ["O", "2i", 0.2679, 0.1021, 0.0206], ["O", "2i", 0.2906, 0.8491, 0.425], ["O", "2i", 0.3605, 0.8515, 0.1553], ["N", "2i", 0.3056, 0.0101, 0.1335], ["Cl", "2i", 0.2077, 0.565, 0.2979]], "relaxed_in": "r²SCAN+rVV10", "starting_structure": "a measured one from the Crystallography Open Database"}, "values": {"sites": {"C1": {"Vzz_1e21_V_per_m2": 2.51, "asymmetry": 0.16}, "C2": {"Vzz_1e21_V_per_m2": 2.92, "asymmetry": 0.22}, "C3": {"Vzz_1e21_V_per_m2": -3.05, "asymmetry": 0.79}, "C4": {"Vzz_1e21_V_per_m2": 2.53, "asymmetry": 0.11}, "C5": {"Vzz_1e21_V_per_m2": 1.95, "asymmetry": 0.29}, "C6": {"Vzz_1e21_V_per_m2": 1.58, "asymmetry": 0.78}, "C7": {"Vzz_1e21_V_per_m2": 2.5, "asymmetry": 0.37}, "C8": {"Vzz_1e21_V_per_m2": 3.03, "asymmetry": 0.19}, "C9": {"Vzz_1e21_V_per_m2": -3.12, "asymmetry": 0.46}, "C10": {"Vzz_1e21_V_per_m2": -3.84, "asymmetry": 0.61}, "C11": {"Vzz_1e21_V_per_m2": 2.45, "asymmetry": 0.8}, "C12": {"Vzz_1e21_V_per_m2": 0.73, "asymmetry": 0.22}, "C13": {"Vzz_1e21_V_per_m2": 1.86, "asymmetry": 0.27}, "H1": {"Vzz_1e21_V_per_m2": 2.77, "asymmetry": 0.04, "isotope": "2H", "quadrupole_coupling_size_MHz": 0.191, "highest_NQR_line_MHz": 0.146}, "H2": {"Vzz_1e21_V_per_m2": 2.88, "asymmetry": 0.05, "isotope": "2H", "quadrupole_coupling_size_MHz": 0.199, "highest_NQR_line_MHz": 0.152}, "H3": {"Vzz_1e21_V_per_m2": 2.89, "asymmetry": 0.06, "isotope": "2H", "quadrupole_coupling_size_MHz": 0.2, "highest_NQR_line_MHz": 0.153}, "H4": {"Vzz_1e21_V_per_m2": 2.81, "asymmetry": 0.04, "isotope": "2H", "quadrupole_coupling_size_MHz": 0.194, "highest_NQR_line_MHz": 0.148}, "H5": {"Vzz_1e21_V_per_m2": 2.83, "asymmetry": 0.08, "isotope": "2H", "quadrupole_coupling_size_MHz": 0.196, "highest_NQR_line_MHz": 0.15}, "H6": {"Vzz_1e21_V_per_m2": 2.9, "asymmetry": 0.06, "isotope": "2H", "quadrupole_coupling_size_MHz": 0.2, "highest_NQR_line_MHz": 0.153}, "H7": {"Vzz_1e21_V_per_m2": 2.92, "asymmetry": 0.07, "isotope": "2H", "quadrupole_coupling_size_MHz": 0.202, "highest_NQR_line_MHz": 0.155}, "H8": {"Vzz_1e21_V_per_m2": 2.75, "asymmetry": 0.03, "isotope": "2H", "quadrupole_coupling_size_MHz": 0.19, "highest_NQR_line_MHz": 0.144}, "O1": {"Vzz_1e21_V_per_m2": -21.9, "asymmetry": 0.7, "isotope": "17O", "quadrupole_coupling_size_MHz": 13.6, "highest_NQR_line_MHz": 3.77}, "O2": {"Vzz_1e21_V_per_m2": 15.3, "asymmetry": 0.38, "isotope": "17O", "quadrupole_coupling_size_MHz": 9.48, "highest_NQR_line_MHz": 2.77}, "O3": {"Vzz_1e21_V_per_m2": -22.8, "asymmetry": 0.63, "isotope": "17O", "quadrupole_coupling_size_MHz": 14.1, "highest_NQR_line_MHz": 3.96}, "N": {"Vzz_1e21_V_per_m2": -1.9, "asymmetry": 0.22, "isotope": "14N", "quadrupole_coupling_size_MHz": 0.939, "highest_NQR_line_MHz": 0.756}, "Cl": {"Vzz_1e21_V_per_m2": 35.9, "asymmetry": 0.1, "Vzz_axis": "towards a neighbouring C", "isotope": "35Cl", "quadrupole_coupling_size_MHz": 71.0, "highest_NQR_line_MHz": 35.6}}}, "ground_state": {"method": "r²SCAN+rVV10", "program": "dft", "energy_above_hull_meV_per_atom": 390, "magnetic_order": "none"}, "notes_on_the_results": {"notes": ["By Löwdin's projections, Cl's p orbital along the axis of Vzz holds 1.25 electrons, and the two across it 1.94 each on average. These counts move charge from anions to cations, so they compare only between sites with like neighbours, and to about 0.03 electron. In our tests such counts followed large changes of a gradient, but not always those of about 10%.", "Where the asymmetry is near 1, Vzz's sign and axis say little.", "The remaining notes are on the crystal's structure and ground state.", "Its volume ends 7% smaller than in the measured structure from which it began. The calculation leaves out thermal and zero-point expansion."]}, "run_times": {"this_property": ["r²SCAN+rVV10 single point with electric field gradients (52 atoms, 80 k-points): 28 s on 16 vCPUs (Intel Xeon).", "r²SCAN+rVV10 single point (52 atoms, 80 k-points): 47 s on 16 vCPUs (Intel Xeon).", "Together these used 20 vCPU-minutes."]}}